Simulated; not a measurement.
{"defect": "W in place of Ga", "passivant": "H", "place": "0.3 Å into the β-Ga₂O₃ from interface 1, β-Ga₂O₃(-201) under amorphous Al₂O₃", "stack": "amorphous Al₂O₃ on β-Ga₂O₃(-201)", "series": ["H beside W on the Ga site of β-Ga₂O₃ in a stack of amorphous Al₂O₃ on β-Ga₂O₃(-201), by its depth at interface 1, β-Ga₂O₃(-201) under amorphous Al₂O₃"], "model": "The clean cell has 270 atoms and is 10.6 × 10.6 Å in the plane. It repeats 14 Å of β-Ga₂O₃ and 11 Å of amorphous Al₂O₃, with no vacuum. The periodic stack has 14 Å of β-Ga₂O₃(-201), at its own lattice, and 11 Å of amorphous Al₂O₃, with two abrupt interfaces and no hydrogen. The glass was melted and quenched between the crystal's faces, with springs to keep the crystal whole, on the learned potential NEP89, and then annealed on the learned potential PET-MAD, while a restraint kept the layers from polarising along the normal. This one was chosen from 8 that r²SCAN relaxed, by their energies, gaps, built-in fields and odd coordinations. r²SCAN aged it by keeping whichever of 350 local disturbances lowered it, and relaxed its atoms and its period. It keeps a mean in-plane tension of 4 GPa, the interfaces' own included. It is one model of many possible local structures. The Al₂O₃ has partly ordered, following the crystal, with its O in five planes, so it is no true glass, though its band edges are taken as the glass's.", "method": "Plane-wave PAW DFT in our DFT code, with waves that fade out about a cutoff of 510 eV and end at 561, the one k-point (¼, ¼, ¼) and 0.01 eV of Gaussian smearing. The meta-GGA r²SCAN and the screened hybrid HSE06 each relaxed all the atoms, at a fixed lattice. The learned potential PET-MAD, which knows no charge, relaxed 42 starts of the bare defect and 82 with the passivant, and proposed their forms. Rough neutral single points, and then the relaxed states' orbitals, suggested which charges could be stable with the Fermi level between about 0.0 and 5.8 eV on HSE06's scale below. No charge past ±4 was tried, nor past ±2 in a cell that differs from the clean one only by an O atom or an added H. r²SCAN relaxed the likeliest forms, and any that were built by rule, with the charge +3, +2, +1, 0 or −1 when bare and +4, +3, +2, +1, 0, −1, −2, −3 or −4 with the passivant. In each charge that the bare defect or the passivated one held, it also relaxed any new form among the lowest two that another learned potential found from those forms and 32 or more distortions. For the bare and the passivated defect that search had two rounds, whose starts and forms are counted together, repeats included. The second had more and other distortions, and handed up to twice as many forms to r²SCAN. In the end, in the model of the images, one Gaussian and its dipole were replaced, unless that gave a lower energy, by three Gaussian charges of either sign, at the defect's centre and 4 Å above and below it, which add up to its own and are fitted to the far atoms' potential. The forms were then ranked again. HSE06 relaxed the lowest of them, and further starts. Each charge's lowest state was then solved again with a free spin and a search for lower electronic states. A charge counts only if it stays at the defect, and its periodic images are removed by this study's own solution of Komsa and Pasquarello's model for layered dielectrics. The single points are only of the charges that HSE06 holds. So small a cell can't show a shallow level. A layer's band edges are calculated apart, in the same functional on a k-mesh, and lined up by the potential at its inner atoms. They are the bulk material's, and lack a thin layer's confinement, though a monolayer's are those of the lone sheet. A crystal's have r²SCAN's shift from spin–orbit coupling, which nothing else has, and a glass's lie in the tails of its bands. No energy has vibrations or temperature.", "known_errors": "Against 10 measured activation energies of H₂'s reaction with dangling bonds and of the H's loss, with zero-point terms, HSE06 was 0.35 eV off on average (16% of their size). That missed our marks, but beat predicting no change between like cases. The others' mean misses were: HISS 0.36 eV (17%), r²SCAN 0.39 eV (18%). At the Si and Ge of a channel, its barriers counted from H₂ in the gas were on average 0.33 eV too low (21%), and its energies to free an H atom 0.48 eV too high (18%). Some of the measured barriers count from H₂ dissolved in the oxide, which could move that first error by 0.1 eV (6%) either way. Those are all in Si, SiGe, SiC or SiO₂, and no other material's, passivant's or step's energy was checked. r²SCAN's anharmonic X–H stretches were on average 2.6% from 12 measured ones, some of them on free surfaces. That failed our check, as it did no better between like cases than predicting no change. Against 10 measured levels of dangling bonds at Si and SiC under SiO₂, HSE06 was 0.58 eV off on average (28% of the gap). That failed our check, as it did no better between like cases than predicting no change. On Si its +1/0 levels were on average 0.31 eV too low (28%), and its 0/−1 levels 0.13 eV too high (12%). On SiC those of a C adatom over a second-layer C, which may not be the measured centre, were 2.01 eV too high (62%). Against 46 measured levels of main-group defects in bulk crystals, placed in the middle of such stacks' channels, HSE06 gave a value for 43, and was 0.13 eV off on average (7% of the gap). That missed our marks, but beat predicting no change between like cases. Against 24 measured levels of transition metals placed likewise, HSE06 was 0.18 eV off on average (13% of the gap). That passed our check. Against 9 measured levels in insulators, which are less surely assigned, HSE06 gave a value for 7, and was 0.54 eV off on average (8% of the insulator's calculated gap), mostly too low. That missed our marks, but beat predicting no change between like cases. Against 36 measured valence offsets at insulators, HSE06 was 0.73 eV off on average (36% of their size), mostly too low. That missed our marks, but beat predicting no change between like cases. HSE06's isotropic hyperfine couplings were a median of 22% from 9 measured ones. That missed our marks, but beat predicting no change between like cases. This stack's HSE06 barrier for holes from β-Ga₂O₃ into amorphous Al₂O₃, as a mean over its interfaces, is 0.77 eV (14% of the latter layer's calculated gap) under the median of 3 laboratories' measurements, which span 0.8 eV. A 4×4 k-mesh moved r²SCAN's formation energies of seven defects by up to 0.03 eV (about 1%) in a stack on Si that is 12 Å wide, and a Si vacancy's by 0.18 eV (about 5%) in one of 11 Å. The search for forms had one round unless the method says two, and it can miss a lower one, above all in a glass. After one round, a harder search put some charge over 0.1 eV lower in r²SCAN in 18 of 70 random defects, by 0.55 eV on average (19% of those formation energies) and up to 1.3. After two, a third round did so in 8 of 50 others, by 0.47 eV on average (23% of those formation energies) and up to 1.0. A state with fewer than two unpaired electrons had our DFT code's light search for lower electronic states, and its standard one lowered none of 180 such states. In 139 defects, VASP's r²SCAN levels on the same structures differed by 0.02 eV on average (0.8% of the first layer's HSE06 gap). In 73 cases drawn at random, a wider search from another seed found a passivated form over 0.1 eV lower in r²SCAN for 21, by up to 3.44 eV (74% of its binding energy). In 69 cases, VASP's r²SCAN binding energy on the same structures differed by 0.03 eV on average (0.5%).", "notes": ["In HSE06's charge +4, +3 and +2 the passivant isn't bonded to W271, as it is in the rest. A level between the two sorts moves the passivant, which may have a barrier.", "The lone interstitial: In HSE06's charge +1 it brings the new bond O105–H271.", "In HSE06 the valence band of amorphous Al₂O₃ reaches into the gap of β-Ga₂O₃, to 0.68 eV, so a level or a Fermi level under that lies in that band.", "At a level outside the gap of β-Ga₂O₃, one of the two charges would in time give its carrier to those bands. It stays at the defect here, since this thin cell's gap is wider or its own atoms hold it.", "With the passivant: In HSE06 these atoms have left their sites in the clean stack, by up to 2.7 Å: in charge −1, −2 and −3, O143. The energies and levels of such a charge include that rearrangement.", "With the passivant: In charge +2 the atoms ended in different forms in HSE06 and r²SCAN, so part of their difference is one of structure.", "With the passivant: In charge −3 it lies 1.6 Å into the β-Ga₂O₃ from interface 1, β-Ga₂O₃(-201) under amorphous Al₂O₃.", "With the passivant: In r²SCAN charge +2 has another spin than in HSE06."], "conventions": "Edges, levels and orbitals count from each functional's own valence edge of β-Ga₂O₃, where that layer comes nearest to the bare defect, though a lone interstitial inside that layer counts from the edge at its own place. A built-in field makes that edge vary with depth, which moves any energy that changes the charge. A binding energy is what it takes to remove the passivant, and a reaction energy is negative where passivation gives energy off. An energy at an edge or at mid-gap has the Fermi level there in β-Ga₂O₃, and each defect in its lowest held charge. Atoms keep their numbers in the clean stack, added ones follow those, and z runs across the layers. Each near atom is at its periodic image nearest the defect, so a bond may cross the cell's edge. An IAO charge is an atom's charge in our DFT code's intrinsic atomic orbitals.", "band_edges_eV": {"HSE06": {"β-Ga₂O₃": {"valence": 0.0, "conduction": 4.19}, "amorphous Al₂O₃": {"valence": 0.68, "conduction": 6.12}}, "HISS": {"β-Ga₂O₃": {"valence": 0.0, "conduction": 5.35}, "amorphous Al₂O₃": {"valence": 0.74, "conduction": 7.25}}, "TASK": {"β-Ga₂O₃": {"valence": 0.0, "conduction": 4.22}, "amorphous Al₂O₃": {"valence": 0.73, "conduction": 6.85}}, "r²SCAN": {"β-Ga₂O₃": {"valence": 0.0, "conduction": 3.02}, "amorphous Al₂O₃": {"valence": 0.67, "conduction": 5.05}}, "G₀W₀ from HSE06, in the bulk crystal, on HSE06's scale, with no like correction to the defect's levels": {"known_error": "G₀W₀'s edges aren't shown to be better than the hybrids'. It has no vertex terms or vibrations, its gap of Si is 1.41 eV, or 26% over the 1.12 measured at room temperature, and a start from r²SCAN made seven crystals' gaps 6 to 15% narrower.", "β-Ga₂O₃": {"valence": -1.09, "conduction": 4.38}}}, "binding_energy_eV": {"against a free H atom": {"with both in charge +3": {"HSE06": 2.19, "HISS": 2.56, "r²SCAN": 1.98}, "with both in charge +2": {"HSE06": 1.63, "HISS": 1.9, "r²SCAN": 1.56}, "with both in charge +1": {"HSE06": 2.07, "HISS": 1.97, "r²SCAN": 2.22}, "with both in charge 0": {"HSE06": 2.94, "HISS": 3.21, "r²SCAN": 2.9}, "at the valence edge": {"HSE06": 4.6, "HISS": 5.52, "r²SCAN": 3.58}, "at mid-gap": {"HSE06": 2.5, "HISS": 2.84, "r²SCAN": 2.07}, "at the conduction edge": {"HSE06": 2.43, "HISS": 2.98, "r²SCAN": 2.22}}, "against interstitial H, as found at one place 4.3 Å into the β-Ga₂O₃": {"at the valence edge, where HSE06 gives that the charge +1": {"HSE06": -0.7, "r²SCAN": -0.87}, "at mid-gap, where HSE06 gives that the charge +1": {"HSE06": -0.7, "r²SCAN": -0.87}, "at the conduction edge, where HSE06 gives that the charge +1": {"HSE06": 1.32, "r²SCAN": 0.79}}}, "reaction_energy_at_mid-gap_eV": {"exchanging atoms with H₂ molecules": {"HSE06": -0.24, "HISS": -0.58, "r²SCAN": 0.27}}, "effect on the gap of β-Ga₂O₃": {"bare, it has a deep level in the gap; with the passivant, it has a deep level in the gap": ["HSE06", "HISS", "TASK", "r²SCAN"]}, "lowest_held_charges_as_the_Fermi_level_rises_through_that_gap": {"bare": {"HSE06": ["+3", "+2", "+1"], "HISS": ["+3", "+2", "+1"], "TASK": ["+3", "+2", "+1"], "r²SCAN": ["+3", "+2", "+1"]}, "passivated": {"HSE06": ["+4", "+3", "+1", "0"], "HISS": ["+4", "+3", "+2", "+1", "0"], "TASK": ["+4", "+3", "+2", "+1", "0", "−2"], "r²SCAN": ["+4", "+3", "+1"]}}, "charge_transition_levels_eV": {"bare": {"+3/+2": {"HSE06": 2.62, "HISS": 3.12, "TASK": 1.98, "r²SCAN": 1.82}, "+2/+1": {"HSE06": 3.58, "HISS": 4.07, "TASK": 3.02, "r²SCAN": 2.81}, "+1/0": {"HSE06": 4.7, "HISS": 5.58, "TASK": 4.28, "r²SCAN": 3.75}}, "passivated": {"+4/+3": {"HSE06": 2.41, "HISS": 2.95, "TASK": 1.62, "r²SCAN": 1.6}, "+3/+2, which are never the lowest together in HSE06": {"HSE06": 3.18, "HISS": 3.78, "TASK": 2.14, "r²SCAN": 2.25}, "+3/+1": {"HSE06": 3.16, "HISS": 3.89, "TASK": 2.24, "r²SCAN": 2.19}, "+2/+1, which are never the lowest together in HSE06": {"HSE06": 3.13, "HISS": 4.0, "TASK": 2.34, "r²SCAN": 2.14}, "+1/0": {"HSE06": 3.83, "HISS": 4.35, "TASK": 3.29, "r²SCAN": 3.08}, "0/−1, which are never the lowest together in HSE06": {"HSE06": 5.43, "HISS": 6.54, "TASK": 4.54, "r²SCAN": 4.4}, "0/−2": {"HSE06": 4.71, "HISS": 5.68, "TASK": 3.98, "r²SCAN": 3.73}, "−1/−2, which are never the lowest together in HSE06": {"HSE06": 3.99, "HISS": 4.83, "TASK": 3.41, "r²SCAN": 3.07}, "−2/−3": {"HSE06": 4.97, "HISS": 5.57, "TASK": 4.47, "r²SCAN": 4.14}}}, "agreement_of_the_functionals": {"spread_of_the_binding_energy_at_mid-gap": "0.77 eV, or 31% of HSE06's binding energy", "all_give_the_reaction_with_the_elements_one_sign": false}, "bare_at_mid-gap_in_HSE06": [{"charge": "+3", "net_spin_moment_mu_B": 0, "atoms": [{"atom": "W271", "bonds_angstrom": {"O244": 1.735, "O132": 1.754, "O143": 1.813, "O148": 1.824, "O101": 2.388}, "iao_charge": 2.06}, {"atom": "Al191", "bonds_angstrom": {"O200": 1.797, "O250": 1.8, "O263": 1.88, "O256": 1.9}, "bond_angles_degrees": [92.4, 98.5, 98.9, 104.0, 119.5, 145.2], "iao_charge": 1.36, "iao_charge_in_the_clean_stack": 1.32}, {"atom": "O244", "bonds_angstrom": {"W271": 1.735, "Al196": 2.021}, "bond_angles_degrees": [135.3], "iao_charge": -0.56, "iao_charge_in_the_clean_stack": -0.84}], "new_bonds_angstrom": {"O101–W271": 2.39, "O132–W271": 1.75, "O143–W271": 1.81, "O148–W271": 1.82, "O244–W271": 1.73}, "broken_bonds_angstrom": {"Al191–O244": 2.64}, "largest_move_of_a_host_atom_angstrom": {"within 5 Å": 0.55, "beyond": 0.14}, "localised_orbitals": [{"eV": 3.41, "spin": "both", "filling": 0.0, "share_on_the_near_atoms": 0.94, "largest_shares": {"W271": 0.54, "O132": 0.14, "O244": 0.11}}, {"eV": 3.74, "spin": "both", "filling": 0.0, "share_on_the_near_atoms": 0.94, "largest_shares": {"W271": 0.53, "O244": 0.13, "O143": 0.1, "O148": 0.1}}, {"eV": 4.47, "spin": "both", "filling": 0.0, "share_on_the_near_atoms": 0.75, "largest_shares": {"W271": 0.37, "O132": 0.09, "O143": 0.08, "O148": 0.08}}], "included_correction_for_periodic_images_eV": 0.88}], "passivated_in_HSE06": [{"charge": "+4", "net_spin_moment_mu_B": 0, "atoms": [{"atom": "W271", "bonds_angstrom": {"O244": 1.749, "O132": 1.75, "O148": 1.808, "O143": 1.818, "O101": 2.407}, "iao_charge": 2.07}, {"atom": "H272", "bonds_angstrom": {"O126": 1.004}, "iao_charge": 0.37}, {"atom": "O126", "bonds_angstrom": {"H272": 1.004, "Ga49": 2.042, "Ga51": 2.067, "Ga50": 2.074}, "bond_angles_degrees": [96.5, 97.7, 100.9, 101.8, 116.5, 136.4], "iao_charge": -0.71, "iao_charge_in_the_clean_stack": -0.8}, {"atom": "Al182", "bonds_angstrom": {"O223": 1.718, "O264": 1.766, "O200": 1.779, "O256": 1.81}, "bond_angles_degrees": [97.6, 108.1, 109.5, 110.4, 112.7, 117.7], "iao_charge": 1.34, "iao_charge_in_the_clean_stack": 1.35}, {"atom": "Al154", "bonds_angstrom": {"O251": 1.718, "O226": 1.786, "O240": 1.837, "O224": 1.847}, "bond_angles_degrees": [95.3, 97.4, 100.3, 110.8, 116.7, 133.0], "iao_charge": 1.33, "iao_charge_in_the_clean_stack": 1.33}, {"atom": "O210", "bonds_angstrom": {"Al186": 1.776, "Al181": 1.839, "Al179": 1.881}, "bond_angles_degrees": [94.8, 102.3, 160.3], "iao_charge": -0.88, "iao_charge_in_the_clean_stack": -0.87}, {"atom": "Al169", "bonds_angstrom": {"O269": 1.76, "O239": 1.76, "O243": 1.783, "O200": 1.806}, "bond_angles_degrees": [91.8, 93.0, 110.7, 111.2, 112.8, 135.4], "iao_charge": 1.36, "iao_charge_in_the_clean_stack": 1.34}, {"atom": "O223", "bonds_angstrom": {"Al182": 1.718, "Al180": 1.742}, "bond_angles_degrees": [141.5], "iao_charge": -0.93, "iao_charge_in_the_clean_stack": -0.89}], "new_bonds_angstrom": {"O101–W271": 2.41, "O126–H272": 1.0, "O132–W271": 1.75, "O143–W271": 1.82, "O148–W271": 1.81, "Al169–O243": 1.78, "Al182–O200": 1.78, "Al191–O240": 1.83, "O244–W271": 1.75}, "broken_bonds_angstrom": {"O126–Al182": 3.23, "Al154–O210": 2.42, "Al169–O223": 3.09, "Al179–O251": 2.64, "Al181–O240": 2.48, "Al183–O243": 2.6, "Al191–O200": 2.83, "Al191–O244": 2.54}, "largest_move_of_a_host_atom_angstrom": {"within 5 Å": 1.18, "beyond": 0.43}, "localised_orbitals": [{"eV": 3.16, "spin": "both", "filling": 0.0, "share_on_the_near_atoms": 0.91, "largest_shares": {"W271": 0.54, "O132": 0.15, "O244": 0.1}}, {"eV": 3.44, "spin": "both", "filling": 0.0, "share_on_the_near_atoms": 0.94, "largest_shares": {"W271": 0.54, "O244": 0.13, "O148": 0.1, "O143": 0.1}}, {"eV": 4.34, "spin": "both", "filling": 0.0, "share_on_the_near_atoms": 0.65, "largest_shares": {"W271": 0.33, "O132": 0.09, "O148": 0.07, "O143": 0.07}}], "included_correction_for_periodic_images_eV": 1.72, "near_atoms_angstrom": {"W271": [-0.98, -0.22, -0.63], "O244": [-0.82, -0.44, 1.1], "O148": [-0.33, 1.46, -0.81], "O132": [0.17, -1.41, -1.18], "Ga58": [1.43, 1.84, -0.26], "O201": [1.75, -1.01, 1.42], "O131": [2.46, 0.58, -1.08], "O209": [1.35, 1.86, 1.58], "Al196": [0.22, -1.65, 2.28], "O143": [-2.68, -0.84, -0.81], "Ga53": [1.99, -0.96, -2.22], "Al165": [2.43, 0.53, 2.14], "O101": [-1.8, 0.6, -2.74], "O93": [0.84, 0.1, -3.31], "O224": [-0.35, -3.17, 1.52], "O223": [-2.08, 2.72, 1.06], "H272": [-2.84, 2.3, -0.28], "Ga49": [-1.44, 2.5, -2.29], "Al153": [2.97, -2.17, 0.75], "O126": [-3.11, 2.03, -1.21], "Ga60": [-3.05, -2.65, -0.33], "O240": [-2.95, -2.36, 1.51], "O256": [-3.77, 0.41, 1.52], "Ga50": [-3.71, 0.29, -2.16], "Al180": [-1.29, 4.2, 0.62], "Al182": [-3.38, 2.11, 2.0], "Al154": [-1.97, -3.77, 2.17], "O200": [-2.76, 1.76, 3.64], "O239": [-0.11, 3.73, 3.6], "Al169": [-1.69, 3.14, 4.1], "O251": [-2.59, -5.05, 1.19], "O226": [-1.42, -4.21, 3.81], "Ga51": [-4.43, 3.3, -2.18], "O264": [-4.7, 3.29, 2.01], "Al181": [-5.17, -2.77, 2.53], "O269": [-2.94, 4.34, 3.75], "O243": [-1.69, 2.64, 5.81], "O210": [-4.05, -3.96, 3.38], "Al179": [-4.33, 4.96, 2.72], "Al186": [-3.0, -4.67, 4.62]}}, {"charge": "+3", "net_spin_moment_mu_B": 1, "atoms": [{"atom": "W271", "bonds_angstrom": {"O132": 1.823, "O148": 1.824, "O244": 1.826, "O143": 1.837}, "bond_angles_degrees": [98.4, 103.6, 108.2, 110.2, 112.6, 123.6], "iao_charge": 1.88}, {"atom": "H272", "bonds_angstrom": {"O126": 0.999}, "iao_charge": 0.37}, {"atom": "O126", "bonds_angstrom": {"H272": 0.999, "Ga49": 2.031, "Ga51": 2.053, "Ga50": 2.061}, "bond_angles_degrees": [97.7, 98.6, 98.8, 101.8, 118.3, 134.7], "iao_charge": -0.7, "iao_charge_in_the_clean_stack": -0.8}, {"atom": "Al182", "bonds_angstrom": {"O223": 1.72, "O264": 1.763, "O200": 1.787, "O256": 1.791}, "bond_angles_degrees": [99.0, 106.2, 107.9, 111.1, 114.2, 117.8], "iao_charge": 1.33, "iao_charge_in_the_clean_stack": 1.35}, {"atom": "Al169", "bonds_angstrom": {"O239": 1.757, "O269": 1.758, "O243": 1.791, "O200": 1.806}, "bond_angles_degrees": [92.0, 92.5, 110.2, 110.7, 112.2, 136.3], "iao_charge": 1.36, "iao_charge_in_the_clean_stack": 1.34}, {"atom": "O223", "bonds_angstrom": {"Al182": 1.72, "Al180": 1.739}, "bond_angles_degrees": [139.3], "iao_charge": -0.93, "iao_charge_in_the_clean_stack": -0.89}, {"atom": "Al181", "bonds_angstrom": {"O211": 1.832, "O210": 1.88, "O250": 1.902, "O253": 1.924, "O233": 2.035}, "iao_charge": 1.31, "iao_charge_in_the_clean_stack": 1.28}, {"atom": "O240", "bonds_angstrom": {"Al154": 1.85, "Ga60": 1.866, "Al191": 1.873}, "bond_angles_degrees": [110.0, 110.0, 127.7], "iao_charge": -0.82, "iao_charge_in_the_clean_stack": -0.83}], "new_bonds_angstrom": {"O126–H272": 1.0, "O132–W271": 1.82, "O143–W271": 1.84, "O148–W271": 1.82, "Al169–O243": 1.79, "Al182–O200": 1.79, "Al191–O240": 1.87, "O244–W271": 1.83}, "broken_bonds_angstrom": {"O126–Al182": 3.22, "Al169–O223": 3.07, "Al181–O240": 2.33, "Al183–O243": 2.58, "Al191–O200": 2.81}, "largest_move_of_a_host_atom_angstrom": {"within 5 Å": 1.16, "beyond": 0.38}, "hirshfeld_spins": {"W271": 0.72}, "hyperfine_couplings_MHz": [{"atom": "W271", "isotope": "W-183", "isotropic": 26.8, "principal_values": [-10.8, 6.6, 84.7]}, {"atom": "O132", "isotope": "O-17", "isotropic": -9.2, "principal_values": [-39.2, 5.5, 6.0]}, {"atom": "O244", "isotope": "O-17", "isotropic": 0.5, "principal_values": [-18.0, 9.4, 10.2]}, {"atom": "O143", "isotope": "O-17", "isotropic": -1.4, "principal_values": [-12.4, 2.9, 5.3]}], "localised_orbitals": [{"eV": 1.59, "spin": "up", "filling": 1.0, "share_on_the_near_atoms": 0.93, "largest_shares": {"W271": 0.56, "O132": 0.12, "O244": 0.09}}, {"eV": 3.97, "spin": "up", "filling": 0.0, "share_on_the_near_atoms": 0.92, "largest_shares": {"W271": 0.56, "O143": 0.11}}, {"eV": 4.28, "spin": "down", "filling": 0.0, "share_on_the_near_atoms": 0.86, "largest_shares": {"W271": 0.52, "O143": 0.1}}, {"eV": 4.63, "spin": "down", "filling": 0.0, "share_on_the_near_atoms": 0.73, "largest_shares": {"W271": 0.47, "O132": 0.07}}], "included_correction_for_periodic_images_eV": 0.99}, {"charge": "+2", "net_spin_moment_mu_B": 2, "atoms": [{"atom": "W271", "bonds_angstrom": {"O143": 1.881, "O132": 1.885, "O148": 1.898, "O244": 2.084, "O101": 2.202}, "iao_charge": 1.64}, {"atom": "H272", "bonds_angstrom": {"O244": 0.97}, "iao_charge": 0.39}, {"atom": "Al191", "bonds_angstrom": {"O250": 1.807, "O200": 1.815, "O263": 1.867, "O256": 1.888}, "bond_angles_degrees": [92.0, 98.3, 98.4, 102.8, 117.9, 148.4], "iao_charge": 1.35, "iao_charge_in_the_clean_stack": 1.32}, {"atom": "O244", "bonds_angstrom": {"H272": 0.97, "Al196": 1.92, "W271": 2.084}, "bond_angles_degrees": [104.8, 108.9, 131.6], "iao_charge": -0.73, "iao_charge_in_the_clean_stack": -0.84}], "new_bonds_angstrom": {"O101–W271": 2.2, "O132–W271": 1.88, "O143–W271": 1.88, "O148–W271": 1.9, "O244–W271": 2.08, "O244–H272": 0.97}, "broken_bonds_angstrom": {"Al191–O244": 2.67}, "largest_move_of_a_host_atom_angstrom": {"within 5 Å": 0.5, "beyond": 0.14}, "hirshfeld_spins": {"W271": 1.52}, "hyperfine_couplings_MHz": [{"atom": "W271", "isotope": "W-183", "isotropic": -99.5, "principal_values": [-119.1, -115.8, -63.5]}, {"atom": "H272", "isotope": "H-1", "isotropic": 12.5, "principal_values": [7.8, 8.7, 21.1]}, {"atom": "O132", "isotope": "O-17", "isotropic": -3.6, "principal_values": [-20.9, 4.8, 5.2]}, {"atom": "Ga44", "isotope": "Ga-69", "isotropic": 12.7, "principal_values": [10.9, 13.0, 14.3]}], "localised_orbitals": [{"eV": 1.99, "spin": "up", "filling": 1.0, "share_on_the_near_atoms": 0.95, "largest_shares": {"W271": 0.61, "O143": 0.11}}, {"eV": 2.15, "spin": "up", "filling": 1.0, "share_on_the_near_atoms": 0.95, "largest_shares": {"W271": 0.61, "O132": 0.15}}, {"eV": 5.4, "spin": "up", "filling": 0.0, "share_on_the_near_atoms": 0.67, "largest_shares": {"W271": 0.38, "O132": 0.09, "O143": 0.08, "O148": 0.06}}, {"eV": 5.4, "spin": "down", "filling": 0.0, "share_on_the_near_atoms": 0.8, "largest_shares": {"W271": 0.51}}, {"eV": 5.5, "spin": "down", "filling": 0.0, "share_on_the_near_atoms": 0.84, "largest_shares": {"W271": 0.56, "O132": 0.09}}], "included_correction_for_periodic_images_eV": 0.4}, {"charge": "+1", "net_spin_moment_mu_B": 1, "atoms": [{"atom": "W271", "bonds_angstrom": {"H272": 1.717, "O244": 1.814, "O132": 1.828, "O148": 1.888, "O143": 1.972}, "iao_charge": 1.75}, {"atom": "H272", "bonds_angstrom": {"W271": 1.717, "Ga58": 1.776}, "bond_angles_degrees": [109.7], "iao_charge": -0.17}], "new_bonds_angstrom": {"Ga58–H272": 1.78, "O132–W271": 1.83, "O143–W271": 1.97, "O148–W271": 1.89, "O244–W271": 1.81, "W271–H272": 1.72}, "largest_move_of_a_host_atom_angstrom": {"within 5 Å": 0.18, "beyond": 0.06}, "hirshfeld_spins": {"W271": 0.76}, "hyperfine_couplings_MHz": [{"atom": "W271", "isotope": "W-183", "isotropic": -86.5, "principal_values": [-149.3, -78.0, -32.2]}, {"atom": "Ga49", "isotope": "Ga-69", "isotropic": 136.9, "principal_values": [132.2, 132.9, 145.6]}, {"atom": "H272", "isotope": "H-1", "isotropic": -28.1, "principal_values": [-45.5, -34.6, -4.2]}, {"atom": "O148", "isotope": "O-17", "isotropic": -0.2, "principal_values": [-21.0, 10.0, 10.5]}], "localised_orbitals": [{"eV": 0.38, "spin": "up", "filling": 1.0, "share_on_the_near_atoms": 0.79, "largest_shares": {"H272": 0.28, "O201": 0.16, "O143": 0.07, "O131": 0.05}}, {"eV": 0.45, "spin": "down", "filling": 1.0, "share_on_the_near_atoms": 0.83, "largest_shares": {"H272": 0.31, "O201": 0.16, "O143": 0.07, "O131": 0.06}}, {"eV": 2.06, "spin": "up", "filling": 1.0, "share_on_the_near_atoms": 0.94, "largest_shares": {"W271": 0.56, "O148": 0.1}}, {"eV": 4.47, "spin": "up", "filling": 0.0, "share_on_the_near_atoms": 0.93, "largest_shares": {"W271": 0.54, "O143": 0.09, "O244": 0.09, "O132": 0.08}}, {"eV": 4.81, "spin": "down", "filling": 0.0, "share_on_the_near_atoms": 0.46, "largest_shares": {"W271": 0.25, "O143": 0.04, "O132": 0.04}}, {"eV": 4.87, "spin": "down", "filling": 0.0, "share_on_the_near_atoms": 0.54, "largest_shares": {"W271": 0.3, "O132": 0.05, "O143": 0.05, "O244": 0.05}}], "included_correction_for_periodic_images_eV": 0.1}, {"charge": "0", "net_spin_moment_mu_B": 2, "atoms": [{"atom": "W271", "bonds_angstrom": {"H272": 1.698, "O244": 1.893, "O148": 1.906, "O132": 1.908, "O143": 2.082}, "iao_charge": 1.49}, {"atom": "H272", "bonds_angstrom": {"W271": 1.698, "Ga58": 1.72}, "bond_angles_degrees": [107.7], "iao_charge": -0.15}], "new_bonds_angstrom": {"Ga58–H272": 1.72, "O132–W271": 1.91, "O143–W271": 2.08, "O148–W271": 1.91, "O244–W271": 1.89, "W271–H272": 1.7}, "largest_move_of_a_host_atom_angstrom": {"within 5 Å": 0.27, "beyond": 0.07}, "hirshfeld_spins": {"W271": 1.52}, "hyperfine_couplings_MHz": [{"atom": "W271", "isotope": "W-183", "isotropic": -111.0, "principal_values": [-127.8, -125.4, -79.8]}, {"atom": "H272", "isotope": "H-1", "isotropic": -29.4, "principal_values": [-41.4, -40.4, -6.5]}, {"atom": "O132", "isotope": "O-17", "isotropic": -0.9, "principal_values": [-9.9, 2.5, 4.8]}, {"atom": "O244", "isotope": "O-17", "isotropic": 0.4, "principal_values": [-9.7, 4.5, 6.4]}], "localised_orbitals": [{"eV": 0.81, "spin": "up", "filling": 1.0, "share_on_the_near_atoms": 0.84, "largest_shares": {"H272": 0.29, "O201": 0.15, "O143": 0.09, "O131": 0.06}}, {"eV": 0.95, "spin": "down", "filling": 1.0, "share_on_the_near_atoms": 0.86, "largest_shares": {"H272": 0.32, "O201": 0.15, "O143": 0.08, "O131": 0.07}}, {"eV": 2.99, "spin": "up", "filling": 1.0, "share_on_the_near_atoms": 0.95, "largest_shares": {"W271": 0.59, "O148": 0.1}}, {"eV": 3.28, "spin": "up", "filling": 1.0, "share_on_the_near_atoms": 0.94, "largest_shares": {"W271": 0.57, "O143": 0.09}}, {"eV": 6.38, "spin": "down", "filling": 0.0, "share_on_the_near_atoms": 0.48, "largest_shares": {"W271": 0.28, "O148": 0.04, "H272": 0.04}}, {"eV": 6.58, "spin": "down", "filling": 0.0, "share_on_the_near_atoms": 0.84, "largest_shares": {"W271": 0.51, "H272": 0.08}}, {"eV": 6.9, "spin": "up", "filling": 0.0, "share_on_the_near_atoms": 0.55, "largest_shares": {"W271": 0.32, "O148": 0.07, "O244": 0.06}}], "included_correction_for_periodic_images_eV": 0.0}, {"charge": "−1", "net_spin_moment_mu_B": 1, "atoms": [{"atom": "W271", "bonds_angstrom": {"H272": 1.739, "O143": 1.912, "O132": 1.984, "O148": 2.009, "O101": 2.266, "O126": 2.351}, "iao_charge": 1.37}, {"atom": "H272", "bonds_angstrom": {"Ga60": 1.688, "W271": 1.739, "Ga50": 1.826}, "bond_angles_degrees": [95.3, 106.1, 151.5], "iao_charge": -0.09}, {"atom": "Ga50", "bonds_angstrom": {"H272": 1.826, "O120": 1.897, "O106": 1.927, "O125": 2.007, "O101": 2.056, "O126": 2.138}, "iao_charge": 0.96, "iao_charge_in_the_clean_stack": 1.12}, {"atom": "O143", "bonds_angstrom": {"Al196": 1.85, "W271": 1.912, "Al191": 1.995}, "bond_angles_degrees": [96.0, 125.7, 131.8], "iao_charge": -0.75, "iao_charge_in_the_clean_stack": -0.75}, {"atom": "Ga51", "bonds_angstrom": {"O99": 1.883, "O137": 1.895, "O136": 1.905, "O120": 2.014, "O115": 2.041}, "iao_charge": 1.13, "iao_charge_in_the_clean_stack": 1.12}, {"atom": "O126", "bonds_angstrom": {"Al182": 1.869, "Ga49": 2.113, "Ga50": 2.138, "W271": 2.351}, "bond_angles_degrees": [71.7, 81.8, 100.3, 103.3, 128.6, 130.4], "iao_charge": -0.81, "iao_charge_in_the_clean_stack": -0.8}, {"atom": "Ga60", "bonds_angstrom": {"H272": 1.688, "O240": 1.832, "O140": 1.835, "O144": 1.915}, "bond_angles_degrees": [89.8, 101.2, 101.7, 109.9, 122.3, 122.4], "iao_charge": 0.85, "iao_charge_in_the_clean_stack": 1.14}, {"atom": "Al191", "bonds_angstrom": {"O250": 1.86, "O263": 1.902, "O200": 1.922, "O256": 1.926, "O143": 1.995}, "iao_charge": 1.29, "iao_charge_in_the_clean_stack": 1.32}], "new_bonds_angstrom": {"Ga50–H272": 1.83, "Ga60–H272": 1.69, "O101–W271": 2.27, "O126–W271": 2.35, "O132–W271": 1.98, "O143–Al191": 1.99, "O143–Al196": 1.85, "O143–W271": 1.91, "O148–W271": 2.01, "Al155–O244": 1.88, "Al164–O262": 1.93, "Al165–O244": 1.83, "W271–H272": 1.74}, "broken_bonds_angstrom": {"Ga50–O143": 4.1, "Ga51–O126": 2.61, "Ga60–O143": 3.04, "Al191–O244": 3.34, "Al196–O262": 3.07}, "largest_move_of_a_host_atom_angstrom": {"within 5 Å": 2.45, "beyond": 0.75}, "hirshfeld_spins": {"W271": 0.76}, "hyperfine_couplings_MHz": [{"atom": "W271", "isotope": "W-183", "isotropic": -110.9, "principal_values": [-173.2, -86.8, -72.8]}, {"atom": "H272", "isotope": "H-1", "isotropic": -18.6, "principal_values": [-42.7, -16.4, 3.5]}, {"atom": "O143", "isotope": "O-17", "isotropic": -1.4, "principal_values": [-22.0, 7.8, 10.2]}, {"atom": "O148", "isotope": "O-17", "isotropic": -2.0, "principal_values": [-15.8, 4.1, 5.8]}], "localised_orbitals": [{"eV": 2.6, "spin": "up", "filling": 1.0, "share_on_the_near_atoms": 0.93, "largest_shares": {"W271": 0.4, "H272": 0.13, "Ga60": 0.09, "O132": 0.07}}, {"eV": 2.91, "spin": "down", "filling": 1.0, "share_on_the_near_atoms": 0.93, "largest_shares": {"W271": 0.35, "H272": 0.14, "Ga60": 0.11, "O143": 0.06}}, {"eV": 2.93, "spin": "up", "filling": 1.0, "share_on_the_near_atoms": 0.94, "largest_shares": {"W271": 0.51, "O143": 0.12, "H272": 0.11}}, {"eV": 5.24, "spin": "up", "filling": 0.0, "share_on_the_near_atoms": 0.89, "largest_shares": {"W271": 0.57, "O143": 0.1, "O132": 0.1}}, {"eV": 5.55, "spin": "down", "filling": 0.0, "share_on_the_near_atoms": 0.74, "largest_shares": {"W271": 0.44, "O132": 0.07}}, {"eV": 5.71, "spin": "down", "filling": 0.0, "share_on_the_near_atoms": 0.65, "largest_shares": {"W271": 0.38, "O143": 0.07}}], "included_correction_for_periodic_images_eV": 0.0}, {"charge": "−2", "net_spin_moment_mu_B": 0, "atoms": [{"atom": "W271", "bonds_angstrom": {"H272": 1.66, "O143": 1.819, "O132": 1.873, "O148": 2.056, "Ga50": 2.727}, "iao_charge": 1.24}, {"atom": "H272", "bonds_angstrom": {"W271": 1.66, "Ga60": 1.844}, "bond_angles_degrees": [93.5], "iao_charge": -0.06}, {"atom": "Ga50", "bonds_angstrom": {"O106": 2.014, "O101": 2.053, "O120": 2.131, "O126": 2.167, "O125": 2.204, "W271": 2.727}, "iao_charge": 0.74, "iao_charge_in_the_clean_stack": 1.12}, {"atom": "O143", "bonds_angstrom": {"W271": 1.819, "Al196": 1.922, "Al191": 1.972}, "bond_angles_degrees": [97.5, 107.9, 133.6], "iao_charge": -0.66, "iao_charge_in_the_clean_stack": -0.75}, {"atom": "Ga60", "bonds_angstrom": {"H272": 1.844, "O144": 1.879, "O240": 1.883, "O140": 1.898}, "bond_angles_degrees": [75.0, 83.6, 98.5, 100.0, 118.8, 175.0], "iao_charge": 0.72, "iao_charge_in_the_clean_stack": 1.14}, {"atom": "Al191", "bonds_angstrom": {"O250": 1.85, "O200": 1.856, "O263": 1.902, "O143": 1.972, "O256": 1.974}, "iao_charge": 1.3, "iao_charge_in_the_clean_stack": 1.32}, {"atom": "O244", "bonds_angstrom": {"Al196": 1.801, "Al165": 1.831, "Al155": 1.887}, "bond_angles_degrees": [88.3, 100.1, 140.3], "iao_charge": -0.92, "iao_charge_in_the_clean_stack": -0.84}, {"atom": "Al196", "bonds_angstrom": {"O244": 1.801, "O224": 1.896, "O201": 1.908, "O263": 1.912, "O143": 1.922}, "iao_charge": 1.28, "iao_charge_in_the_clean_stack": 1.32}], "new_bonds_angstrom": {"Ga50–W271": 2.73, "Ga60–H272": 1.84, "O132–W271": 1.87, "O143–Al191": 1.97, "O143–Al196": 1.92, "O143–W271": 1.82, "O148–W271": 2.06, "Al155–O244": 1.89, "Al164–O262": 1.93, "Al165–O244": 1.83, "W271–H272": 1.66}, "broken_bonds_angstrom": {"Ga50–O143": 3.93, "Ga60–O143": 3.25, "Al191–O244": 3.38, "Al196–O262": 2.9}, "largest_move_of_a_host_atom_angstrom": {"within 5 Å": 2.66, "beyond": 0.74}, "localised_orbitals": [{"eV": 1.73, "spin": "both", "filling": 1.0, "share_on_the_near_atoms": 0.57, "largest_shares": {"W271": 0.19, "O230": 0.09, "Ga50": 0.08, "Ga60": 0.07}}, {"eV": 2.94, "spin": "both", "filling": 1.0, "share_on_the_near_atoms": 0.93, "largest_shares": {"W271": 0.43, "Ga50": 0.11, "H272": 0.07, "O101": 0.07}}, {"eV": 5.54, "spin": "both", "filling": 0.0, "share_on_the_near_atoms": 0.91, "largest_shares": {"W271": 0.55, "O143": 0.11}}, {"eV": 6.41, "spin": "both", "filling": 0.0, "share_on_the_near_atoms": 0.79, "largest_shares": {"W271": 0.43, "O143": 0.09}}], "included_correction_for_periodic_images_eV": 0.39}, {"charge": "−3", "net_spin_moment_mu_B": 1, "atoms": [{"atom": "W271", "bonds_angstrom": {"H272": 1.646, "O148": 2.045, "O143": 2.083, "O132": 2.127, "O101": 2.296, "O126": 2.668}, "iao_charge": 1.06}, {"atom": "H272", "bonds_angstrom": {"W271": 1.646}, "iao_charge": -0.06}, {"atom": "Ga50", "bonds_angstrom": {"O106": 1.945, "O120": 1.971, "O125": 1.993}, "bond_angles_degrees": [86.9, 91.3, 92.1], "iao_charge": 0.71, "iao_charge_in_the_clean_stack": 1.12}, {"atom": "O101", "bonds_angstrom": {"Ga44": 1.821, "Ga49": 1.937, "W271": 2.296}, "bond_angles_degrees": [86.1, 100.1, 134.8], "iao_charge": -0.77, "iao_charge_in_the_clean_stack": -0.77}, {"atom": "O126", "bonds_angstrom": {"Al182": 1.809, "Ga51": 2.02, "Ga49": 2.148, "W271": 2.668}, "bond_angles_degrees": [73.2, 95.0, 95.7, 118.4, 131.6, 140.7], "iao_charge": -0.81, "iao_charge_in_the_clean_stack": -0.8}, {"atom": "O143", "bonds_angstrom": {"Al196": 1.783, "Al191": 1.889, "W271": 2.083}, "bond_angles_degrees": [98.6, 126.3, 129.4], "iao_charge": -0.85, "iao_charge_in_the_clean_stack": -0.75}, {"atom": "Ga60", "bonds_angstrom": {"O240": 1.882, "O140": 1.944, "O144": 1.961}, "bond_angles_degrees": [95.1, 98.0, 111.4], "iao_charge": 0.66, "iao_charge_in_the_clean_stack": 1.14}, {"atom": "Al191", "bonds_angstrom": {"O143": 1.889, "O250": 1.902, "O263": 1.926, "O200": 1.944, "O256": 1.954}, "iao_charge": 1.28, "iao_charge_in_the_clean_stack": 1.32}], "new_bonds_angstrom": {"O101–W271": 2.3, "O126–W271": 2.67, "O132–W271": 2.13, "O143–Al191": 1.89, "O143–Al196": 1.78, "O143–W271": 2.08, "O148–W271": 2.04, "Al155–O244": 1.86, "Al164–O262": 1.9, "Al165–O244": 1.83, "W271–H272": 1.65}, "broken_bonds_angstrom": {"Ga50–O101": 2.4, "Ga50–O126": 2.48, "Ga50–O143": 4.03, "Ga60–O143": 2.91, "Al191–O244": 3.32, "Al196–O262": 3.15}, "largest_move_of_a_host_atom_angstrom": {"within 5 Å": 2.45, "beyond": 0.75}, "hirshfeld_spins": {"W271": 0.84}, "hyperfine_couplings_MHz": [{"atom": "W271", "isotope": "W-183", "isotropic": -153.1, "principal_values": [-209.4, -128.1, -121.9]}, {"atom": "H272", "isotope": "H-1", "isotropic": -41.8, "principal_values": [-53.3, -50.7, -21.5]}, {"atom": "O132", "isotope": "O-17", "isotropic": 0.1, "principal_values": [-15.1, 5.8, 9.8]}, {"atom": "O101", "isotope": "O-17", "isotropic": -4.5, "principal_values": [-12.3, -2.7, 1.4]}], "localised_orbitals": [{"eV": 3.2, "spin": "down", "filling": 1.0, "share_on_the_near_atoms": 0.9, "largest_shares": {"W271": 0.29, "Ga50": 0.19, "H272": 0.13, "O126": 0.05}}, {"eV": 3.62, "spin": "up", "filling": 1.0, "share_on_the_near_atoms": 0.9, "largest_shares": {"W271": 0.32, "Ga60": 0.2, "O143": 0.11, "H272": 0.09}}, {"eV": 3.87, "spin": "down", "filling": 1.0, "share_on_the_near_atoms": 0.9, "largest_shares": {"W271": 0.29, "Ga60": 0.22, "O143": 0.09, "H272": 0.09}}, {"eV": 4.2, "spin": "up", "filling": 1.0, "share_on_the_near_atoms": 0.95, "largest_shares": {"W271": 0.64}}, {"eV": 7.15, "spin": "down", "filling": 0.0, "share_on_the_near_atoms": 0.65, "largest_shares": {"W271": 0.39}}], "included_correction_for_periodic_images_eV": 0.92}], "hydrogen's_vibrations_in_r²SCAN": {"charge": "+3", "stretches_with_only_that_bond's_atoms_moving_per_cm": [{"bond": "O126–H272", "length_angstrom": 1.004, "with_H": {"harmonic": 2935, "anharmonic_fundamental": 2509}, "with_D": {"harmonic": 2136, "anharmonic_fundamental": 1916}}], "harmonic_modes_of_its_H_with_all_other_atoms_held_per_cm": [978, 1089, 2854], "their_zero_point_energy_eV": {"H": 0.305, "D": 0.216}}, "higher_forms_with_the_passivant": {"charge +4": {"r²SCAN": [{"eV_higher": 0.06, "net_spin_moment_mu_B": 0, "new_bonds_angstrom": {"O101–W271": 2.34, "O132–W271": 1.76, "O143–W271": 1.82, "O148–W271": 1.84, "Al169–O243": 1.82, "O223–H272": 0.97, "O244–W271": 1.76}, "broken_bonds_angstrom": {"Al169–O223": 2.63, "Al183–O243": 2.51, "Al191–O244": 2.63}}, {"eV_higher": 0.17, "net_spin_moment_mu_B": 0, "new_bonds_angstrom": {"O101–W271": 2.35, "O132–W271": 1.76, "O143–W271": 1.82, "O148–W271": 1.83, "Al165–O232": 1.87, "O201–H272": 0.97, "O244–W271": 1.76}, "broken_bonds_angstrom": {"Al165–O201": 2.57, "Al191–O244": 2.69}}, {"eV_higher": 0.56, "net_spin_moment_mu_B": 0, "new_bonds_angstrom": {"O101–W271": 2.29, "O132–W271": 1.76, "O143–W271": 1.87, "O148–W271": 1.82, "O244–W271": 1.77, "O256–H272": 0.99}, "broken_bonds_angstrom": {"Ga54–O132": 2.32, "Al191–O256": 2.33, "Al196–O244": 2.71}}, {"eV_higher": 0.91, "net_spin_moment_mu_B": 0, "new_bonds_angstrom": {"O132–W271": 1.8, "O143–W271": 1.84, "O148–W271": 1.78, "Al165–O232": 1.84, "O201–W271": 2.14, "O244–W271": 1.84, "O256–H272": 0.98}, "broken_bonds_angstrom": {"Ga49–O148": 2.43, "Ga50–O143": 2.47, "Al165–O201": 2.93, "Al191–O256": 2.49}}, {"eV_higher": 1.05, "net_spin_moment_mu_B": 0, "new_bonds_angstrom": {"O93–W271": 2.41, "O98–W271": 2.57, "O101–W271": 2.12, "O132–W271": 1.78, "O143–W271": 1.81, "O148–W271": 1.84, "O244–W271": 2.01, "O244–H272": 0.97}, "broken_bonds_angstrom": {"Al191–O244": 2.92}}, {"eV_higher": 1.39, "net_spin_moment_mu_B": 0, "new_bonds_angstrom": {"O132–W271": 1.78, "O143–W271": 2.06, "O143–H272": 1.06, "O148–W271": 1.77, "Al165–O232": 1.83, "O201–W271": 1.97, "O244–W271": 1.81}, "broken_bonds_angstrom": {"Ga49–O148": 2.44, "Ga50–O143": 2.41, "Al165–O201": 2.94}}]}, "charge +3": {"r²SCAN": [{"eV_higher": 0.04, "net_spin_moment_mu_B": 1, "new_bonds_angstrom": {"O132–W271": 1.82, "O143–W271": 1.83, "O148–W271": 1.85, "Al169–O243": 1.83, "O223–H272": 0.97, "O244–W271": 1.83}, "broken_bonds_angstrom": {"Al169–O223": 2.62, "Al183–O243": 2.52}}, {"eV_higher": 0.27, "net_spin_moment_mu_B": 1, "new_bonds_angstrom": {"O101–W271": 2.15, "O132–W271": 1.77, "O143–W271": 1.87, "O148–W271": 1.89, "O244–W271": 2.0, "O244–H272": 0.98}, "broken_bonds_angstrom": {"Al191–O244": 2.61}}, {"eV_higher": 0.37, "net_spin_moment_mu_B": 1, "new_bonds_angstrom": {"O132–W271": 1.83, "O143–W271": 1.88, "O148–W271": 1.85, "O244–W271": 1.79, "O256–H272": 0.98}, "broken_bonds_angstrom": {"Al191–O256": 2.55, "Al196–O244": 2.7}}, {"eV_higher": 0.44, "net_spin_moment_mu_B": 1, "new_bonds_angstrom": {"O132–W271": 1.8, "O143–W271": 1.97, "O148–W271": 1.89, "Al165–O232": 1.89, "O201–W271": 2.36, "O244–W271": 1.82, "O256–H272": 1.0}, "broken_bonds_angstrom": {"Al165–O201": 2.66, "Al191–O256": 2.44}}, {"eV_higher": 0.47, "net_spin_moment_mu_B": 1, "new_bonds_angstrom": {"O101–W271": 2.5, "O126–W271": 2.21, "O132–W271": 2.04, "O132–H272": 0.99, "O143–W271": 1.84, "O148–W271": 1.84, "O244–W271": 1.85}, "broken_bonds_angstrom": {"Ga51–O126": 2.85, "Ga54–O132": 2.53}}, {"eV_higher": 0.56, "net_spin_moment_mu_B": 1, "new_bonds_angstrom": {"O132–W271": 1.79, "O143–W271": 2.28, "O143–H272": 1.02, "O148–W271": 1.88, "Al165–O232": 1.85, "O201–W271": 2.05, "O244–W271": 1.8}, "broken_bonds_angstrom": {"Al165–O201": 2.81}}, {"eV_higher": 1.04, "net_spin_moment_mu_B": 1, "new_bonds_angstrom": {"O101–H272": 0.97, "O132–W271": 1.81, "O143–W271": 1.9, "O148–W271": 1.89, "Al165–O232": 2.15, "O244–W271": 1.8}}]}, "charge +2": {"HSE06": [{"eV_higher": 0.03, "net_spin_moment_mu_B": 2, "new_bonds_angstrom": {"O126–H272": 0.99, "O132–W271": 1.87, "O143–W271": 1.96, "O148–W271": 1.88, "Al169–O243": 1.8, "Al182–O200": 1.79, "Al191–O240": 1.88, "O244–W271": 1.89}, "broken_bonds_angstrom": {"O126–Al182": 3.22, "Al169–O223": 3.04, "Al183–O243": 2.6, "Al191–O200": 2.85}}, {"eV_higher": 0.25, "net_spin_moment_mu_B": 0, "new_bonds_angstrom": {"O101–W271": 2.47, "O132–W271": 1.85, "O143–W271": 1.92, "O148–W271": 1.83, "O244–W271": 1.76, "W271–H272": 1.7}, "broken_bonds_angstrom": {"Al196–O244": 2.69}}], "r²SCAN": [{"eV_higher": 0.09, "net_spin_moment_mu_B": 2, "new_bonds_angstrom": {"O101–W271": 2.22, "O132–W271": 1.89, "O143–W271": 1.89, "O148–W271": 1.9, "O244–W271": 2.1, "O244–H272": 0.98}, "broken_bonds_angstrom": {"Al191–O244": 2.63}}, {"eV_higher": 0.21, "net_spin_moment_mu_B": 2, "new_bonds_angstrom": {"O126–H272": 1.0, "O132–W271": 1.88, "O143–W271": 1.96, "O148–W271": 1.89, "Al169–O243": 1.8, "Al182–O200": 1.79, "Al191–O240": 1.89, "O244–W271": 1.9}, "broken_bonds_angstrom": {"O126–Al182": 3.21, "Al169–O223": 3.04, "Al183–O243": 2.59, "Al191–O200": 2.82}}, {"eV_higher": 0.27, "net_spin_moment_mu_B": 0, "new_bonds_angstrom": {"O132–W271": 1.87, "O143–W271": 1.86, "O148–W271": 1.86, "O244–W271": 1.77, "W271–H272": 1.63}}, {"eV_higher": 0.34, "net_spin_moment_mu_B": 2, "new_bonds_angstrom": {"O132–W271": 1.87, "O143–W271": 1.89, "O148–W271": 1.96, "Al169–O243": 1.86, "O223–H272": 0.98, "O244–W271": 1.93}, "broken_bonds_angstrom": {"Al169–O223": 2.55, "Al183–O243": 2.52}}, {"eV_higher": 0.42, "net_spin_moment_mu_B": 0, "new_bonds_angstrom": {"O132–W271": 1.81, "O143–W271": 2.42, "O143–H272": 1.01, "O148–W271": 1.95, "Al165–O232": 1.86, "O201–W271": 2.08, "O244–W271": 1.83}, "broken_bonds_angstrom": {"Al165–O201": 2.83}}, {"eV_higher": 0.5, "net_spin_moment_mu_B": 0, "new_bonds_angstrom": {"O132–W271": 1.81, "O143–W271": 2.07, "O148–W271": 1.99, "Al165–O232": 2.09, "O201–W271": 2.55, "O244–W271": 1.84, "O256–H272": 1.02}, "broken_bonds_angstrom": {"Al191–O256": 2.4}}, {"eV_higher": 0.55, "net_spin_moment_mu_B": 2, "new_bonds_angstrom": {"O101–W271": 2.33, "O132–W271": 1.9, "O143–W271": 1.89, "O148–W271": 1.92, "Al169–O243": 1.8, "Al182–O200": 1.8, "Al191–O240": 1.89, "O223–H272": 0.99, "O244–W271": 2.02}, "broken_bonds_angstrom": {"O126–Al182": 3.16, "Al169–O223": 2.79, "Al183–O243": 2.56, "Al191–O200": 2.86}}, {"eV_higher": 1.3, "net_spin_moment_mu_B": 0, "new_bonds_angstrom": {"Ga50–H272": 1.86, "Ga60–H272": 1.59, "O132–W271": 1.84, "O143–Al191": 2.09, "O143–W271": 1.76, "O148–W271": 1.89, "Al165–O244": 2.0, "O201–W271": 2.07, "O209–W271": 2.34, "O244–W271": 1.97}, "broken_bonds_angstrom": {"Ga50–O143": 3.93, "Ga54–O132": 2.33, "Ga60–O143": 2.82, "Al191–O244": 3.32, "Al196–O201": 2.9}}]}, "charge +1": {"r²SCAN": [{"eV_higher": 0.64, "net_spin_moment_mu_B": 1, "new_bonds_angstrom": {"O132–W271": 2.01, "O143–W271": 1.84, "O148–W271": 1.86, "Al182–H272": 1.77, "O244–W271": 1.85, "W271–H272": 1.66}}, {"eV_higher": 0.7, "net_spin_moment_mu_B": 1, "new_bonds_angstrom": {"O132–W271": 1.99, "O143–W271": 1.93, "O148–W271": 1.93, "O244–W271": 1.78, "W271–H272": 1.62}}, {"eV_higher": 0.93, "net_spin_moment_mu_B": 1, "new_bonds_angstrom": {"O132–W271": 1.84, "O143–W271": 2.03, "O148–W271": 1.9, "O244–W271": 1.88, "W271–H272": 1.63}}, {"eV_higher": 1.22, "net_spin_moment_mu_B": 1, "new_bonds_angstrom": {"O132–W271": 1.89, "O143–W271": 2.4, "O143–H272": 1.01, "O148–W271": 1.94, "Al165–O232": 1.9, "O201–W271": 2.21, "O244–W271": 1.9}, "broken_bonds_angstrom": {"Al165–O201": 2.71}}, {"eV_higher": 1.4, "net_spin_moment_mu_B": 1, "new_bonds_angstrom": {"O132–W271": 1.85, "O143–W271": 1.91, "O148–W271": 2.02, "O244–W271": 2.05, "O244–H272": 0.98}, "broken_bonds_angstrom": {"Al191–O244": 2.52}}, {"eV_higher": 1.47, "net_spin_moment_mu_B": 3, "new_bonds_angstrom": {"O126–H272": 0.99, "O132–W271": 1.9, "O143–W271": 2.13, "O148–W271": 1.9, "Al169–O243": 1.81, "Al182–O200": 1.8, "Al191–O240": 1.89, "O244–W271": 1.91}, "broken_bonds_angstrom": {"O126–Al182": 3.22, "Al169–O223": 3.0, "Al183–O243": 2.58, "Al191–O200": 2.82}}, {"eV_higher": 1.54, "net_spin_moment_mu_B": 1, "new_bonds_angstrom": {"O132–W271": 1.83, "O143–W271": 1.95, "O148–W271": 2.2, "O148–H272": 1.01, "O244–W271": 1.91}}, {"eV_higher": 2.28, "net_spin_moment_mu_B": 1, "new_bonds_angstrom": {"O132–W271": 1.97, "O132–H272": 0.98, "O143–W271": 2.07, "O148–W271": 1.96, "O244–W271": 1.83}, "broken_bonds_angstrom": {"Ga53–O132": 2.32}}]}, "charge 0": {"r²SCAN": [{"eV_higher": 0.65, "net_spin_moment_mu_B": 0, "new_bonds_angstrom": {"Ga58–H272": 1.8, "O132–W271": 1.87, "O143–W271": 2.08, "O148–W271": 1.97, "O244–W271": 1.84, "W271–H272": 1.69}}, {"eV_higher": 0.77, "net_spin_moment_mu_B": 2, "new_bonds_angstrom": {"O132–W271": 2.09, "O143–W271": 1.93, "O148–W271": 1.94, "Al182–H272": 1.71, "O244–W271": 1.89, "W271–H272": 1.65}}, {"eV_higher": 1.42, "net_spin_moment_mu_B": 0, "new_bonds_angstrom": {"O132–W271": 2.09, "O143–W271": 1.87, "O148–W271": 1.85, "Al182–H272": 1.73, "O244–W271": 1.91, "W271–H272": 1.64}}, {"eV_higher": 1.55, "net_spin_moment_mu_B": 0, "new_bonds_angstrom": {"Ga50–W271": 2.62, "Ga60–O251": 2.07, "Ga60–H272": 1.69, "O101–W271": 2.23, "O132–W271": 1.87, "O143–Al191": 2.15, "O143–Al196": 1.93, "O143–W271": 1.82, "O148–W271": 1.93, "Al154–O263": 2.01, "Al155–O244": 1.89, "Al164–O262": 1.98, "Al165–O244": 1.86, "Al191–O240": 2.15, "W271–H272": 1.76}, "broken_bonds_angstrom": {"Ga50–O143": 3.81, "Ga60–O143": 3.38, "Al154–O210": 2.4, "Al179–O251": 2.94, "Al191–O244": 3.44, "Al196–O262": 3.0}}, {"eV_higher": 1.86, "net_spin_moment_mu_B": 0, "new_bonds_angstrom": {"Ga50–H272": 1.88, "Ga60–H272": 1.6, "O132–W271": 1.96, "O143–Al191": 1.88, "O143–W271": 1.81, "O148–W271": 2.25, "Al165–O244": 1.94, "O201–W271": 2.01, "O244–W271": 1.93}, "broken_bonds_angstrom": {"Ga50–O143": 3.96, "Ga60–O143": 2.99, "Al191–O244": 3.31, "Al196–O201": 2.88}}]}, "charge −1": {"r²SCAN": [{"eV_higher": 0.05, "net_spin_moment_mu_B": 1, "new_bonds_angstrom": {"Ga60–H272": 1.62, "O101–W271": 2.24, "O126–W271": 2.69, "O132–W271": 1.94, "O143–Al191": 2.01, "O143–Al196": 1.86, "O143–W271": 1.91, "O148–W271": 1.98, "Al154–O263": 2.22, "Al155–O244": 1.88, "Al164–O262": 1.95, "Al165–O244": 1.84, "W271–H272": 1.74}, "broken_bonds_angstrom": {"Ga50–O143": 3.94, "Ga60–O143": 3.1, "Al191–O244": 3.33, "Al196–O262": 3.07}}, {"eV_higher": 0.2, "net_spin_moment_mu_B": 1, "new_bonds_angstrom": {"Ga50–W271": 2.65, "Ga60–H272": 1.62, "O101–W271": 2.28, "O126–W271": 2.41, "O132–W271": 1.94, "O143–Al191": 2.05, "O143–Al196": 1.86, "O143–W271": 1.9, "O148–W271": 1.99, "Al155–O244": 1.88, "Al164–O262": 1.95, "Al165–O244": 1.83, "W271–H272": 1.68}, "broken_bonds_angstrom": {"Ga50–O143": 4.0, "Ga51–O126": 2.62, "Ga60–O143": 3.25, "Al191–O244": 3.37, "Al196–O262": 3.03}}, {"eV_higher": 0.29, "net_spin_moment_mu_B": 3, "new_bonds_angstrom": {"Ga60–H272": 1.7, "O101–W271": 2.39, "O132–W271": 1.98, "O143–Al191": 1.94, "O143–Al196": 1.82, "O143–W271": 1.93, "O148–W271": 1.98, "Al154–O263": 2.27, "Al155–O244": 1.88, "Al164–O262": 1.95, "Al165–O244": 1.83, "W271–H272": 1.78}, "broken_bonds_angstrom": {"Ga50–O143": 4.19, "Ga60–O143": 3.16, "Al191–O244": 3.31, "Al196–O262": 3.0}}, {"eV_higher": 1.15, "net_spin_moment_mu_B": 1, "new_bonds_angstrom": {"Ga50–H272": 1.87, "Ga58–W271": 2.8, "Ga60–H272": 1.6, "O132–W271": 1.95, "O143–Al191": 1.85, "O143–W271": 1.81, "O148–W271": 2.56, "Al165–O244": 1.85, "Al196–W271": 2.44, "O201–W271": 2.04, "O244–W271": 2.05}, "broken_bonds_angstrom": {"Ga50–O143": 3.99, "Ga60–O143": 2.9, "Al191–O244": 3.3, "Al196–O201": 2.89}}]}, "charge −2": {"HSE06": [{"eV_higher": 0.12, "net_spin_moment_mu_B": 0, "new_bonds_angstrom": {"O101–W271": 2.2, "O126–W271": 2.66, "O132–W271": 1.97, "O143–Al191": 1.94, "O143–Al196": 1.82, "O143–W271": 2.01, "O148–W271": 2.04, "Al155–O244": 1.87, "Al164–O262": 1.92, "Al165–O244": 1.83, "W271–H272": 1.64}, "broken_bonds_angstrom": {"Ga50–O101": 2.3, "Ga50–O143": 3.97, "Ga60–O143": 2.92, "Al191–O244": 3.33, "Al196–O262": 3.12}}, {"eV_higher": 0.33, "net_spin_moment_mu_B": 2, "new_bonds_angstrom": {"Ga50–W271": 2.52, "Ga60–H272": 1.67, "O101–W271": 2.3, "O132–W271": 2.07, "O143–Al191": 1.92, "O143–Al196": 1.8, "O143–W271": 1.98, "O148–W271": 2.0, "Al154–O263": 2.28, "Al155–O244": 1.87, "Al164–O262": 1.92, "Al165–O244": 1.83, "W271–H272": 1.72}, "broken_bonds_angstrom": {"Ga50–O143": 4.0, "Ga60–O143": 3.06, "Al191–O244": 3.3, "Al196–O262": 3.09}}], "r²SCAN": [{"eV_higher": 0.16, "net_spin_moment_mu_B": 0, "new_bonds_angstrom": {"Ga60–H272": 1.95, "O101–W271": 2.23, "O126–W271": 2.67, "O132–W271": 1.97, "O143–Al191": 1.95, "O143–Al196": 1.82, "O143–W271": 2.0, "O148–W271": 2.04, "Al155–O244": 1.87, "Al164–O262": 1.93, "Al165–O244": 1.84, "W271–H272": 1.64}, "broken_bonds_angstrom": {"Ga50–O143": 3.97, "Ga60–O143": 2.93, "Al191–O244": 3.33, "Al196–O262": 3.12}}, {"eV_higher": 0.22, "net_spin_moment_mu_B": 0, "new_bonds_angstrom": {"Ga60–H272": 1.85, "O101–W271": 2.31, "O126–W271": 2.47, "O132–W271": 2.05, "O143–Al191": 1.98, "O143–Al196": 1.84, "O143–W271": 1.95, "O148–W271": 2.04, "Al155–O244": 1.87, "Al164–O262": 1.93, "Al165–O244": 1.84, "W271–H272": 1.65}, "broken_bonds_angstrom": {"Ga50–O143": 4.04, "Ga60–O143": 3.03, "Al191–O244": 3.34, "Al196–O262": 3.1}}, {"eV_higher": 0.36, "net_spin_moment_mu_B": 2, "new_bonds_angstrom": {"Ga50–W271": 2.53, "Ga60–H272": 1.68, "O101–W271": 2.36, "O132–W271": 2.06, "O143–Al191": 1.93, "O143–Al196": 1.81, "O143–W271": 1.96, "O148–W271": 2.01, "Al154–O263": 2.27, "Al155–O244": 1.87, "Al164–O262": 1.93, "Al165–O244": 1.84, "W271–H272": 1.72}, "broken_bonds_angstrom": {"Ga50–O143": 4.0, "Ga60–O143": 3.08, "Al191–O244": 3.31, "Al196–O262": 3.07}}, {"eV_higher": 0.4, "net_spin_moment_mu_B": 2, "new_bonds_angstrom": {"Ga50–H272": 1.81, "Ga60–H272": 1.69, "O101–W271": 2.41, "O132–W271": 2.05, "O143–Al191": 1.91, "O143–Al196": 1.8, "O143–W271": 1.98, "O148–W271": 2.03, "Al155–O244": 1.87, "Al164–O262": 1.93, "Al165–O244": 1.83, "W271–H272": 1.74}, "broken_bonds_angstrom": {"Ga50–O143": 4.15, "Ga60–O143": 3.04, "Al191–O244": 3.31, "Al196–O262": 3.07}}]}, "charge −3": {"r²SCAN": [{"eV_higher": 0.07, "net_spin_moment_mu_B": 1, "new_bonds_angstrom": {"Ga60–H272": 1.91, "O101–W271": 2.35, "O126–W271": 2.5, "O132–W271": 2.2, "O143–Al191": 1.89, "O143–Al196": 1.79, "O143–W271": 2.07, "O148–W271": 2.04, "Al155–O244": 1.86, "Al164–O262": 1.91, "Al165–O244": 1.84, "W271–H272": 1.65}, "broken_bonds_angstrom": {"Ga50–O101": 2.32, "Ga50–O126": 2.54, "Ga50–O143": 4.12, "Ga60–O143": 2.99, "Al191–O244": 3.31, "Al196–O262": 3.15}}, {"eV_higher": 0.61, "net_spin_moment_mu_B": 1, "new_bonds_angstrom": {"Ga50–H272": 1.87, "Ga60–W271": 2.5, "O98–W271": 2.5, "O101–W271": 2.33, "O132–W271": 2.12, "O143–Al191": 1.97, "O143–Al196": 1.79, "O143–W271": 2.1, "O148–W271": 2.1, "Al154–O263": 2.24, "Al155–O244": 1.85, "Al164–O262": 1.91, "Al165–O244": 1.85, "W271–H272": 1.65}, "broken_bonds_angstrom": {"Ga50–O101": 2.32, "Ga50–O126": 2.67, "Ga50–O143": 3.93, "Ga60–O143": 2.86, "Al191–O244": 3.3, "Al196–O262": 3.17}}, {"eV_higher": 0.75, "net_spin_moment_mu_B": 1, "new_bonds_angstrom": {"Ga50–H272": 1.84, "Ga60–W271": 2.47, "O101–W271": 2.46, "O132–W271": 2.03, "O143–Al191": 1.93, "O143–Al196": 1.83, "O143–W271": 1.93, "O148–W271": 2.14, "Al155–O244": 1.88, "Al164–O262": 1.92, "Al165–O244": 1.84, "W271–H272": 1.66}, "broken_bonds_angstrom": {"Ga50–O126": 2.89, "Ga50–O143": 3.96, "Ga60–O143": 2.99, "Al191–O244": 3.34, "Al196–O262": 3.04}}]}}, "charges_tried_and_not_held_with_the_passivant": {"HSE06": {"−4": "an electron lay in the stack's own empty states, wholly or in part"}, "r²SCAN": {"−4": "an electron lay in the stack's own empty states, wholly or in part"}}, "run_times": ["r²SCAN relaxation in our DFT code, 23 runs (270 to 271 atoms): 60 to 564 s each on 16 vCPUs (AMD EPYC, AMD EPYC 9755, AMD EPYC 9R45, Intel Xeon, Intel Xeon 6975P-C).", "search of the defect's forms with the learned potential PET-MAD, 6 runs (270 to 271 atoms): 273 to 749 s each on 16 vCPUs (AMD EPYC, Intel Xeon).", "r²SCAN single point with a search for lower states in our DFT code, 3 runs (270 to 271 atoms): 108 to 288 s each on 16 vCPUs (AMD EPYC, Intel Xeon 6975P-C, Intel Xeon Platinum 8488C).", "r²SCAN rough single points on the proposed forms in our DFT code, 14 runs (270 to 271 atoms): 84 to 859 s each on 16 vCPUs (AMD EPYC, AMD EPYC 9755, Intel Xeon, Intel Xeon 6975P-C).", "r²SCAN relaxation in our DFT code, 113 runs (270 to 271 atoms): 12 to 43 s each on one H100.", "relaxations with a learned potential, and not DFT, 27 runs (270 to 271 atoms): 8 to 26 s each on one shared H100.", "r²SCAN single point with a search for lower states in our DFT code, 16 runs (270 to 271 atoms): 14 to 31 s each on one H100.", "HSE06 relaxation in our DFT code, 4 runs (270 to 271 atoms): 278 to 2,872 s each on 16 vCPUs (AMD EPYC, Intel Xeon, Intel Xeon 6975P-C).", "HSE06 single point with a search for lower states in our DFT code, 3 runs (270 to 271 atoms): 558 to 872 s each on 32 vCPUs (AMD EPYC, Intel Xeon).", "HSE06 relaxation in our DFT code, 21 runs (270 to 271 atoms): 17 to 73 s each on one H100.", "HSE06 single point with a search for lower states in our DFT code, 14 runs (270 to 271 atoms): 38 to 121 s each on one H100.", "HISS single point with a search for lower states in our DFT code, 12 runs (270 to 271 atoms): 58 to 172 s each on one H100.", "HISS single point with a search for lower states in our DFT code (270 atoms): 734 s on 32 vCPUs (AMD EPYC).", "TASK single point with a search for lower states in our DFT code, 12 runs (270 to 271 atoms): 15 to 33 s each on one H100.", "TASK single point with a search for lower states in our DFT code (270 atoms): 107 s on 16 vCPUs (AMD EPYC).", "r²SCAN displacements of hydrogen in our DFT code (271 atoms): 1,705 s on 16 vCPUs (AMD EPYC 9755)."]}